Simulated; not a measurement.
{"formula": "Ba3Pd2Ga3", "space_group": "Cmcm", "property": "orbital make-up of the electronic states", "method": {"name": "r²SCAN, with Löwdin's projections of the states", "program": "our DFT code", "known_error": "In our tests on 61 crystals, our DFT code and VASP agreed within 0.05 eV on a centre and 1 point on a share nine times in ten, but another choice of orbitals often changes a share by 10 to 60% of itself, and typically moves a centre by 0.1 eV, or by 0.3 for an early metal's d and 0.7 for a metal's p."}, "notes": ["Our DFT code projects the states on free atoms' orbitals, made orthogonal by Löwdin's method, and our own script averages over energy, so counts and shares are approximate.", "A shell's centre is the mean energy of the middle 80% of its filled states, over all its element's atoms, and its marks are the means around their 10% and 90% points. Its count includes its share of the bonds, so a formally empty shell has one too.", "Energies are from the Fermi level, and states are counted down to −12 eV, or −17 for Ba 5p, Ga 4s and Ga 4p. A shell may have gaps between its marks, so its centre is a mean and needn't be a level. Weight in a distant band can pull a mark far out, and the centre too.", "Densities of states are of both spins, and are converged to about 5%, except beside narrow peaks and in dips. Those at the Fermi level are averaged over about 0.1 eV, so beside a steep edge they take in its tail.", "The rest of the states lies in shells that aren't named, such as most elements' outer s, or in no orbital, as between the atoms. Most metals' empty p shells aren't projected on, so their neighbours' counts and shares take in part of that weight.", "The empty d shell of Ba is projected on for the shares, and not for the counts.", "The d shell of Ba is wide enough to take in part of the neighbours' states, so its weight at the Fermi level can be too high.", "These states are calculated without spin–orbit coupling, which would split Ba 5p."], "values": {"filled_shells": {"Ba 5p": {"electrons_per_atom": 5.9, "centre_eV": -13.96, "lower_mark_eV": -14.3, "upper_mark_eV": -13.6}, "Pd 4d": {"electrons_per_atom": 9.4, "centre_eV": -3.14, "lower_mark_eV": -4.1, "upper_mark_eV": -2.3}, "Ga 4s": {"electrons_per_atom": 1.5, "centre_eV": -5.89, "lower_mark_eV": -7.8, "upper_mark_eV": -1.9}, "Ga 4p": {"electrons_per_atom": 2.5, "centre_eV": -1.83, "lower_mark_eV": -6.4, "upper_mark_eV": -0.2}}, "states_at_the_fermi_level_per_eV_per_atom": 0.68, "mean_states_per_eV_per_atom_in_ranges_from_the_fermi_level": {"−1.5 to 0 eV": 0.55, "−0.3 to 0 eV": 0.72, "0 to 0.3 eV": 0.64, "0 to 1.5 eV": 0.72}, "shares_at_the_fermi_level_percent": {"Ga 4p": 46, "Ba 5d": 34, "Pd 4d": 9, "Ga 4s": 3, "the rest": 9}, "states_at_the_fermi_level_per_eV_per_atom_of_its_element": {"Ba 5d": 0.61, "Pd 4d": 0.23, "Ga 4s": 0.048, "Ga 4p": 0.84}}, "structure": {"cell": {"a": 4.341, "b": 12.228, "c": 16.73}, "sites": [["Ba", "4c", 0, 0.1539, 0.25], ["Ba", "8f", 0, 0.4492, 0.1031], ["Pd", "8f", 0, 0.261, 0.61], ["Ga", "4c", 0, 0.8529, 0.25], ["Ga", "8f", 0, 0.1819, 0.0351]], "relaxed_in": "r²SCAN", "starting_structure": "a calculated one from the Alexandria database"}, "ground_state": {"method": "r²SCAN", "program": "our DFT code", "energy_above_hull_meV_per_atom": 67, "magnetic_order": "none"}, "notes_on_the_results": {"notes": ["Within 1.5 eV of the Fermi level the density of states, per eV and atom and averaged over about 0.1 eV, is highest (0.94) at +1.30 eV. Within 1.5 eV of the Fermi level it is lowest (0.33) at the lower end of that range."]}, "run_times": {"this_property": ["Our DFT code, r²SCAN single point with density of states, 2 runs (16 atoms, 243 k-points, 1,024-point k-mesh for the density of states): 62 s to 2.5 min each on 16 vCPUs.", "Of these, the runs added for the analysis of the shells (methods run: r²SCAN) used 39 vCPU-minutes.", "Of these, the runs added for the analysis of the Fermi level (methods run: r²SCAN) used 17 vCPU-minutes.", "A calculation may also rest on runs that weren't added for it."]}}